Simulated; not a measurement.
{"material": "amorphous SiO₂/largely crystalline HfO₂ with an oxide layer of 75% Dy and 25% Ca", "family": "dipole layers between amorphous silica and largely crystalline hafnia", "design": {"dopant": "Ca", "codopant": "Dy", "share": 75}, "added_cations_1e14_per_cm2": {"Ca": 1.81, "Dy": 5.44}, "method": "Learned potentials made this structure. NEP89 quenched the two films, and PET-MAD relaxed them, and then, with every mass set to 25 u, melted the middle of the stack at 5000 K, held it at 3200 K for 4.5 ps, cooled it to 1400 K in 9 ps and then to 100 K, and relaxed it. r²SCAN in our DFT code at 500 eV (PAW, Γ point, dipole correction) then relaxed it for up to 12 steps, towards 0.12 eV/Å. Atoms tagged 0 stayed where the potentials put them, and those tagged 2 moved as one body. The undoped stacks' and crystalline oxides' values were calculated beforehand in our DFT code, with the same PAW files. A threshold shift is the vacuum step of a blank, which is the same stack with a layer of HfO₂, less this stack's. The learned potential is poor for open 4f shells, so it melted Y in place of Dy, and only the DFT relaxation tells the two apart. There Dy is trivalent, with its 4f electrons held in the core, so their levels are left out of the gap.", "check_against_measurements": "This method missed its check: for six elements, differences between mean shifts were 0.32 V off, where 0.25 was allowed and predicting no change gives 0.44. That supports a large change's direction, and not its size. The other quantities are unchecked. No measured shift was compared for Ca. Measured with Dy alone, in other stacks: about −0.25 V from a 1 nm cap, of which an unknown share reached the interface (Van Elshocht et al., Journal of Vacuum Science and Technology B 27, 209, 2009).", "limits": "There is no silicon channel, gate metal or fixed charge, and the layer was put at the interface by hand. The potentials have no explicit long-range electrostatics. PET-MAD's energies favour large dipoles more than r²SCAN's do, so it probably exaggerates differences between layers. The slab's free faces can set its gap. The melt's height is fixed by an assumed volume for each oxide, which the added thickness mostly repeats.", "note": "This is one small glass. Its step scatters from glass to glass by 0.6 to 1.2 V, depending on the layer, so only the mean of many is a prediction. A state's shares are as our DFT code divides it among the atoms, and another division would give other shares.", "caution": "Some of these results are doubtful; see the notes after them.", "zero_of_the_shifts": "The blank only adds HfO₂ to HfO₂, which should shift nothing, yet its vacuum step lies 0.26 ± 0.05 V from that of the stack with no layer, for an unknown cause. So the zero of these shifts is unsure by about that much, and those from the blank were mostly more negative than the measured ones.", "threshold_shift_of_all_cells_V": {"mean": -0.595, "standard_error": 0.078, "cells": 128, "mean_from_the_stack_with_no_layer": -0.33}, "r2SCAN": {"vacuum_step_hafnia_less_silica_eV": -1.404, "slab_gap_eV": 3.927, "highest_filled_state_shares": {"O": 0.94, "Si": 0.04, "Hf": 0.0, "Dy": 0.0, "Ca": 0.02}, "lowest_empty_state_shares": {"O": 0.42, "Si": 0.0, "Hf": 0.57, "Dy": 0.01, "Ca": 0.0}, "threshold_shift_V": 0.428, "largest_force_left_eV_per_angstrom": 1.38, "dopants": {"Ca": {"effective_coordination_number": 4.25, "oxygen_bond_angstrom": 2.309, "share_of_its_oxygens_on_Si": 0.91, "share_of_its_oxygens_on_Hf": 0.27}, "Dy": {"effective_coordination_number": 5.14, "oxygen_bond_angstrom": 2.251, "share_of_its_oxygens_on_Si": 0.43, "share_of_its_oxygens_on_Hf": 0.73}}, "Si_O_Si_bridges": 39, "oxygens_on_one_Si": 19, "O_O_bonds": 0}, "structure_from_the_learned_potentials": {"cell_angstrom": [10.5, 10.5, 29.0], "elements": "O O O O O O Si O Si Si Si O O O O O Si Si Si O O O O O O Si Si Si O O O Si O O O O Si O O O O Si O O O O Si Si O O Si Si O O Si O O O O O Si Si Si Si O O O Si O O O Si O O Hf O O Hf O Hf O O O Hf O Hf O O O O Hf O Hf Hf Hf Hf O O O O O O Hf O O O Hf O Hf O O O O Hf O O Hf Hf O O O Hf O O Hf O Hf O O O Hf Hf O O O Hf Hf O O O O Hf O O O O O O O Dy O O Dy Dy O Ca O O Ca Dy O Dy Dy", "tags": "1011100110110100010100100110001000010111100100001000111100111110010101012111221222212211122121112112112221111211222212122112211221112212211122211111111111111111111", "positions_angstrom": [[7.724, 2.543, 9.98], [5.072, 6.774, 6.569], [5.116, 6.835, 10.146], [7.676, 4.563, 11.589], [0.91, 1.22, 12.573], [7.881, 7.636, 6.231], [1.552, 8.604, 6.574], [8.03, 8.951, 12.676], [4.492, 5.358, 9.75], [4.148, 9.952, 6.406], [7.663, 10.014, 11.383], [6.359, 8.884, 10.897], [2.979, 3.093, 6.476], [5.727, 4.319, 9.764], [3.766, 5.393, 8.298], [9.77, 1.144, 8.663], [4.413, 2.364, 6.707], [6.811, 7.245, 16.304], [8.202, 1.289, 9.067], [3.394, 5.094, 10.876], [1.189, 4.68, 8.058], [5.832, 3.13, 6.399], [9.126, 0.399, 11.606], [2.469, 7.542, 7.438], [9.342, 5.638, 5.51], [2.027, 5.839, 11.382], [2.817, 2.707, 15.839], [9.357, 4.074, 5.957], [6.7, 7.83, 8.423], [0.802, 9.751, 7.437], [1.268, 6.411, 10.019], [0.252, 5.694, 8.919], [4.373, 0.968, 5.859], [9.897, 6.681, 7.918], [2.63, 5.498, 5.975], [7.907, 6.85, 10.414], [3.447, 0.871, 8.86], [5.513, 1.308, 14.258], [0.688, 10.071, 10.18], [5.82, 2.832, 11.927], [9.455, 6.218, 12.455], [7.42, 2.819, 6.679], [1.883, 1.278, 8.677], [1.25, 4.761, 12.247], [0.444, 3.66, 5.869], [4.423, 2.023, 8.296], [1.805, 4.212, 6.601], [0.62, 0.262, 8.677], [6.65, 0.436, 12.304], [3.784, 10.035, 7.999], [9.432, 7.019, 6.378], [6.34, 7.835, 6.845], [7.658, 7.197, 17.694], [9.68, 5.013, 9.947], [6.57, 7.589, 9.985], [2.505, 7.236, 12.192], [8.34, 2.939, 5.271], [7.462, 1.465, 7.612], [3.622, 6.579, 14.591], [3.718, 0.489, 10.37], [6.488, 1.872, 13.067], [8.761, 5.685, 11.124], [3.234, 7.756, 13.602], [3.541, 6.37, 7.024], [8.438, 3.956, 7.355], [7.686, 10.43, 9.75], [2.795, 9.296, 5.701], [6.72, 3.528, 10.775], [5.598, 9.187, 6.281], [0.505, 9.321, 12.727], [0.24, 7.899, 5.834], [0.178, 0.017, 11.671], [7.671, 2.82, 21.711], [3.674, 4.586, 20.132], [3.144, 6.426, 19.482], [7.735, 7.553, 15.002], [7.67, 9.822, 21.711], [3.832, 1.067, 22.208], [6.612, 0.637, 18.985], [1.167, 6.316, 23.303], [7.715, 1.069, 23.668], [10.199, 6.318, 21.909], [10.198, 2.818, 21.911], [6.915, 6.798, 19.505], [2.462, 4.566, 23.679], [1.167, 2.816, 23.304], [3.003, 9.21, 17.988], [3.77, 0.892, 20.015], [8.893, 1.232, 20.145], [7.714, 4.568, 23.666], [6.422, 2.815, 23.298], [9.498, 10.039, 18.147], [9.084, 4.567, 22.196], [10.274, 2.662, 19.577], [5.103, 4.715, 17.592], [8.07, 9.866, 19.531], [0.021, 1.066, 23.724], [1.27, 7.309, 19.351], [4.756, 0.372, 17.169], [5.275, 1.065, 23.729], [2.154, 2.793, 17.376], [2.709, 1.241, 15.16], [1.168, 9.815, 23.304], [0.02, 4.568, 23.725], [2.421, 6.32, 21.722], [6.331, 8.737, 19.563], [0.25, 3.815, 16.49], [1.102, 4.244, 19.487], [1.251, 0.083, 14.369], [10.197, 9.816, 21.912], [0.046, 1.692, 15.25], [6.814, 3.209, 17.023], [4.945, 9.816, 21.916], [6.421, 6.315, 23.297], [2.462, 1.07, 23.68], [5.274, 8.065, 23.729], [4.768, 9.975, 18.917], [9.085, 1.067, 22.196], [1.257, 1.388, 19.596], [2.42, 2.821, 21.72], [7.672, 6.32, 21.711], [10.327, 5.948, 19.286], [2.345, 8.779, 14.596], [2.462, 8.069, 23.678], [3.834, 8.066, 22.206], [6.1, 5.767, 16.14], [5.796, 1.673, 16.24], [5.274, 4.566, 23.729], [7.714, 8.068, 23.665], [10.21, 9.64, 15.317], [2.905, 2.771, 19.371], [9.312, 0.559, 16.428], [0.02, 8.065, 23.726], [4.945, 2.816, 21.916], [9.078, 4.442, 20.062], [6.422, 9.815, 23.298], [9.085, 8.066, 22.195], [8.89, 7.814, 20.017], [6.524, 4.865, 19.13], [3.674, 8.276, 20.181], [4.946, 6.315, 21.914], [3.832, 4.566, 22.207], [2.42, 9.822, 21.722], [3.145, 5.66, 17.561], [9.676, 4.362, 14.977], [10.292, 5.511, 17.435], [1.769, 3.717, 15.071], [9.664, 2.482, 17.674], [5.028, 6.704, 18.585], [3.55, 7.629, 16.456], [4.346, 3.263, 15.968], [7.76, 2.593, 13.709], [9.554, 7.933, 13.741], [1.656, 9.596, 19.578], [5.627, 8.368, 16.165], [7.502, 4.455, 14.863], [4.752, 2.906, 18.587], [7.445, 0.388, 15.87], [4.005, 8.986, 10.915], [6.327, 9.416, 14.143], [4.501, 8.677, 13.133], [6.894, 2.777, 19.43], [0.223, 3.305, 13.365]]}, "structure_after_r2SCAN": {"cell_angstrom": [10.5, 10.5, 29.0], "elements": "O O O O O O Si O Si Si Si O O O O O Si Si Si O O O O O O Si Si Si O O O Si O O O O Si O O O O Si O O O O Si Si O O Si Si O O Si O O O O O Si Si Si Si O O O Si O O O Si O O Hf O O Hf O Hf O O O Hf O Hf O O O O Hf O Hf Hf Hf Hf O O O O O O Hf O O O Hf O Hf O O O O Hf O O Hf Hf O O O Hf O O Hf O Hf O O O Hf Hf O O O Hf Hf O O O O Hf O O O O O O O Dy O O Dy Dy O Ca O O Ca Dy O Dy Dy", "tags": "1011100110110100010100100110001000010111100100001000111100111110010101012111221222212211122121112112112221111211222212122112211221112212211122211111111111111111111", "positions_angstrom": [[7.75, 2.542, 9.974], [5.072, 6.774, 6.569], [5.117, 6.805, 10.14], [7.58, 4.43, 11.609], [1.034, 0.974, 12.454], [7.881, 7.636, 6.231], [1.552, 8.604, 6.574], [7.991, 8.872, 12.715], [4.502, 5.335, 9.729], [4.148, 9.952, 6.406], [7.689, 9.966, 11.397], [6.394, 8.855, 10.882], [2.979, 3.093, 6.476], [5.74, 4.3, 9.689], [3.766, 5.393, 8.298], [9.77, 1.144, 8.663], [4.413, 2.364, 6.707], [6.778, 6.823, 16.198], [8.202, 1.289, 9.067], [3.396, 5.014, 10.827], [1.189, 4.68, 8.058], [5.832, 3.13, 6.399], [9.185, 0.27, 11.611], [2.469, 7.542, 7.438], [9.342, 5.638, 5.51], [2.046, 5.814, 11.294], [2.74, 2.462, 15.658], [9.357, 4.074, 5.957], [6.7, 7.83, 8.423], [0.802, 9.751, 7.437], [1.266, 6.427, 9.972], [0.252, 5.694, 8.919], [4.373, 0.968, 5.859], [9.897, 6.681, 7.918], [2.63, 5.498, 5.975], [7.859, 6.73, 10.408], [3.447, 0.871, 8.86], [5.081, 0.842, 13.993], [0.699, 9.946, 10.1], [5.64, 2.678, 11.738], [9.3, 5.996, 12.501], [7.42, 2.819, 6.679], [1.883, 1.278, 8.677], [1.227, 4.776, 12.149], [0.444, 3.66, 5.869], [4.423, 2.023, 8.296], [1.805, 4.212, 6.601], [0.62, 0.262, 8.677], [6.767, 0.462, 12.288], [3.784, 10.035, 7.999], [9.432, 7.019, 6.378], [6.34, 7.835, 6.845], [7.557, 6.619, 17.656], [9.681, 4.966, 9.938], [6.574, 7.552, 9.979], [2.538, 7.205, 12.044], [8.34, 2.939, 5.271], [7.462, 1.465, 7.612], [3.643, 6.364, 14.377], [3.73, 0.499, 10.368], [6.045, 1.726, 13.013], [8.697, 5.544, 11.102], [3.266, 7.606, 13.476], [3.541, 6.37, 7.024], [8.438, 3.956, 7.355], [7.711, 10.43, 9.764], [2.795, 9.296, 5.701], [6.632, 3.428, 10.718], [5.598, 9.187, 6.281], [0.458, 9.091, 12.637], [0.24, 7.899, 5.834], [0.217, -0.178, 11.608], [7.261, 2.559, 21.441], [3.2, 4.329, 19.882], [2.626, 6.105, 19.16], [7.803, 7.048, 14.962], [7.261, 9.56, 21.442], [3.422, 0.806, 21.938], [6.337, 0.423, 18.721], [0.757, 6.054, 23.033], [7.305, 0.808, 23.398], [9.789, 6.056, 21.639], [9.788, 2.556, 21.641], [6.451, 6.564, 19.392], [2.052, 4.305, 23.409], [0.758, 2.554, 23.034], [2.817, 9.008, 17.634], [3.403, 0.588, 19.697], [8.548, 0.986, 19.881], [7.304, 4.307, 23.396], [6.012, 2.554, 23.028], [9.27, 9.72, 17.981], [8.675, 4.306, 21.926], [9.933, 2.433, 19.307], [4.862, 4.435, 17.414], [7.752, 9.616, 19.285], [-0.389, 0.805, 23.454], [0.772, 7.004, 18.937], [4.748, 0.204, 16.692], [4.865, 0.804, 23.459], [1.958, 2.455, 17.112], [2.639, 1.062, 14.896], [0.758, 9.554, 23.034], [-0.39, 4.306, 23.455], [2.011, 6.058, 21.452], [5.966, 8.528, 19.124], [0.098, 3.522, 16.259], [0.682, 3.984, 18.928], [1.238, -0.189, 14.288], [9.787, 9.555, 21.643], [0.04, 1.356, 15.112], [6.579, 2.994, 17.135], [4.536, 9.555, 21.646], [6.011, 6.054, 23.027], [2.052, 0.808, 23.41], [4.864, 7.804, 23.459], [4.53, 9.899, 18.44], [8.675, 0.805, 21.926], [0.896, 1.134, 19.324], [2.01, 2.56, 21.451], [7.262, 6.059, 21.441], [9.697, 5.8, 18.727], [2.371, 8.559, 14.501], [2.052, 7.807, 23.408], [3.424, 7.805, 21.936], [5.95, 5.436, 15.97], [5.844, 1.625, 15.88], [4.864, 4.305, 23.459], [7.304, 7.806, 23.396], [10.207, 9.312, 15.266], [2.553, 2.498, 19.109], [9.249, 0.292, 16.279], [-0.39, 7.804, 23.456], [4.536, 2.555, 21.646], [8.727, 4.226, 19.755], [6.012, 9.554, 23.028], [8.675, 7.805, 21.926], [8.451, 7.601, 19.804], [6.033, 4.645, 19.138], [3.172, 7.9, 19.911], [4.536, 6.054, 21.644], [3.422, 4.304, 21.938], [2.01, 9.561, 21.452], [2.838, 5.373, 17.248], [9.665, 3.869, 14.568], [9.906, 5.264, 16.917], [1.745, 3.529, 14.912], [9.442, 2.183, 17.373], [4.664, 6.449, 18.289], [3.575, 7.318, 16.3], [4.242, 3.042, 15.796], [6.799, 2.661, 14.153], [9.5, 7.762, 13.722], [1.418, 9.327, 19.25], [5.72, 8.073, 16.078], [7.66, 4.703, 14.271], [4.395, 2.646, 18.439], [7.421, 0.231, 15.583], [4.028, 8.977, 10.861], [6.228, 9.307, 14.129], [4.524, 8.521, 13.02], [6.527, 2.539, 19.213], [0.557, 3.096, 13.169]]}, "notes_on_the_results": {"known_limit": "Where our DFT code holds a lanthanide's 4f shell in the core, it uses pslibrary's PAW files with an added f projector. That projector was set by agreement with VASP, so a repeat in VASP isn't wholly independent. "}, "run_times": ["melt and quench of 2 cells with the learned potential PET-MAD, 64 runs (163 atoms): 2,611 to 8,496 s each on 4 vCPUs (AMD EPYC, Intel Xeon).", "r²SCAN relaxation in our DFT code, 128 runs (163 atoms): 133 to 1,072 s each on 16 vCPUs (AMD EPYC, Intel Xeon).", "HSE06 single point in our DFT code, 4 runs (163 atoms): 507 to 1,267 s each on 16 vCPUs (AMD EPYC, Intel Xeon)."]}